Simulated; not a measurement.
{"material": "Pd(111) on MgGa₂O₄(001) (spinel structure)", "family": "metal films on oxides and halides", "design": {"metal": "Pd(111)", "substrate": "MgGa2O4(001)"}, "interface": "Pd(111) on MgGa₂O₄(001) (spinel structure)", "metal_structure": "fcc", "model": "A clean film on a clean face, at 0 K. It is strained to a common cell with at least six of its atoms to a layer, and never to a smaller one or a multiple of that, even where the two lattices match, so it usually meets the face at many different sites. The work of adhesion is the work to part them, or twice the metal's surface energy if that is less. The contact angle follows from it by the Young–Dupré equation.", "method": "r²SCAN+rVV10 with PAW at 450 eV, in the DFT code. The learned potential PET-MAD searched for the face's reconstruction and the film's placing, and DFT relaxed the lowest that it found, with the ceramic's lower half held and the film's outer layers rigid. There is no dipole correction. Each material's crystal and surface energy, and an insulator's band edges, were calculated once beforehand, and aren't among this design's timed runs.", "check_against_measurements": {"summary": "The work of adhesion was compared with published wetting, mostly read at second hand (Harding 1970, Ogino 1973, Li 1992, Gladkikh 2015, and others). Nearly all is of liquid drops, whose works were divided by 0.78, the median ratio of the liquids' measured tensions to the calculated surface energies. On 46 pairs, changes were 0.73 J/m² off, against 0.84 for predicting none, but changes of substrate alone were no better than predicting none, and Fe, Co and Ni on silica came out about 1 J/m² too low. So the least change is supported only for a change of metal. A single contact angle, fitted to all pairs, does better, at 0.60. Pairs that reacted in the laboratory were left out, though some are allowed here, such as Ti on MgO. The angle was not scored, and the height and the barrier are unchecked. Three pairs that were found later, on Y₂O₃ and BaTiO₃, were missed by 0.4 to 0.6 J/m², and leave those figures nearly as they are. Only 16 of the listed crystals were compared, so the rest are unchecked, as are films of Sb, Bi and compounds.", "properties": {"work of adhesion": {"bar": "missed, with an error in a change of 0.73 J/m² where at most 0.45 was allowed, and 73% of signs right where 80% were needed", "least_change_taken_as_resolved": "0.8 J/m²"}}, "failed": {"a work of adhesion's change between two substrates": "an error in a change of 0.68 J/m², against a bar of 0.45 and 0.60 for predicting no change"}}, "warnings": ["This face is polar, so half of its outermost plane was moved to the slab's other side. A real one may be compensated otherwise."], "work_of_adhesion_J_per_m2": 1.11, "work_to_part_J_per_m2": 1.11, "work_to_part_before_sides_relax_J_per_m2": 1.27, "work_to_part_by_PET_MAD_J_per_m2": 0.81, "given_back_as_sides_relax_J_per_m2": {"film": 0.02, "ceramic": 0.14}, "contact_angle_degrees": 114, "metal_surface_energy_J_per_m2": 1.89, "ceramic_surface_energy_mean_of_both_faces_J_per_m2": 1.37, "first_layer_above_highest_ceramic_atom_angstrom": 2.29, "first_layer_to_nearest_ceramic_atom": {"Pd–Mg": {"least_angstrom": 2.79, "mean_angstrom": 3.49, "film_atoms": 21, "film_atoms_near_the_least": 6, "near_means_within_angstrom": 0.35}, "Pd–O": {"least_angstrom": 2.3, "mean_angstrom": 2.69, "film_atoms": 21, "film_atoms_near_the_least": 11, "near_means_within_angstrom": 0.35}, "Pd–Ga": {"least_angstrom": 2.56, "mean_angstrom": 3.09, "film_atoms": 21, "film_atoms_near_the_least": 9, "near_means_within_angstrom": 0.35}}, "in_the_top_angstrom_of_a_cell_of_the_bare_face": "8 O, 3 Mg and 4 Ga", "area_angstrom2": 138.4, "film_principal_strains": [0.0454, -0.0384], "angle_as_laid_between_film_shortest_in_plane_bond_and_face_shortest_repeat_degrees": 0.0, "k_mesh": [3, 2, 1], "electron_barrier_with_HSE06_edges_eV": 2.11, "ceramic_HSE06_gap_on_its_mesh_eV": 5.2, "barrier_range_over_the_middle_atoms_eV": 0.44, "barrier_definition": "The bulk's HSE06 conduction edge, lined up on the electrostatic potential at the slab's middle atoms, less the slab's r²SCAN+rVV10 Fermi level. The range is the span of those atoms' line-ups. That span is between single sites of a thin, relaxed slab, and isn't the mean's error. In 173 test designs the innermost atoms alone moved the mean by at most about 0.25 eV.", "bulk_HSE06_and_r2SCAN_edges_seconds_on_16_CPUs": 27, "structure_relaxed_by_PET_MAD": {"cell_angstrom": [[5.883, 5.883, 0.0], [-11.766, 11.766, 0.0], [0.0, 0.0, 26.605]], "elements": ["Mg", "Mg", "O", "O", "O", "O", "O", "O", "O", "O", "Ga", "Ga", "Ga", "Ga", "Ga", "Ga", "Ga", "Ga", "O", "O", "O", "O", "O", "O", "O", "O", "Mg", "Mg", "Mg", "Mg", "O", "O", "O", "O", "O", "O", "O", "O", "Ga", "Ga", "Ga", "Ga", "Ga", "Ga", "Ga", "Ga", "O", "O", "O", "O", "O", "O", "O", "O", "Mg", "Mg", "Mg", "Mg", "O", "O", "O", "O", "O", "O", "O", "O", "Ga", "Ga", "Ga", "Ga", "Ga", "Ga", "Ga", "Ga", "O", "O", "O", "O", "O", "O", "O", "O", "Mg", "Mg", "Mg", "Mg", "O", "O", "O", "O", "O", "O", "O", "O", "Ga", "Ga", "Ga", "Ga", "Ga", "Ga", "Ga", "Ga", "O", "O", "O", "O", "O", "O", "O", "O", "Mg", "Mg", "Pd", "Pd", "Pd", "Pd", "Pd", "Pd", "Pd", "Pd", "Pd", "Pd", "Pd", "Pd", "Pd", "Pd", "Pd", "Pd", "Pd", "Pd", "Pd", "Pd", "Pd", "Pd", "Pd", "Pd", "Pd", "Pd", "Pd", "Pd", "Pd", "Pd", "Pd", "Pd", "Pd", "Pd", "Pd", "Pd", "Pd", "Pd", "Pd", "Pd", "Pd", "Pd", "Pd", "Pd", "Pd", "Pd", "Pd", "Pd", "Pd", "Pd", "Pd", "Pd", "Pd", "Pd", "Pd", "Pd", "Pd", "Pd", "Pd", "Pd", "Pd", "Pd", "Pd", "Pd", "Pd", "Pd", "Pd", "Pd", "Pd", "Pd", "Pd", "Pd", "Pd", "Pd", "Pd", "Pd", "Pd", "Pd", "Pd", "Pd", "Pd", "Pd", "Pd", "Pd"], "positions_angstrom": [[-1.439, 1.466, 5.757], [-7.322, 7.349, 5.757], [0.004, 5.614, 5.52], [-5.879, 11.498, 5.52], [-0.006, 11.727, 5.5], [-5.889, 17.61, 5.5], [0.004, 2.979, 5.5], [-5.88, 8.862, 5.5], [-0.006, 9.092, 5.522], [-5.889, 14.975, 5.522], [-7.309, 16.177, 5.784], [-1.426, 10.294, 5.784], [-1.409, 4.402, 5.764], [-7.292, 10.286, 5.764], [1.422, 4.412, 5.784], [-4.461, 10.296, 5.784], [1.407, 10.305, 5.764], [-4.476, 16.188, 5.764], [3.06, 5.731, 5.735], [-2.824, 11.614, 5.735], [-3.066, 5.73, 5.709], [-8.949, 11.613, 5.709], [2.822, 3.096, 5.731], [-3.061, 8.98, 5.731], [-2.819, 3.093, 5.712], [-8.702, 8.976, 5.712], [1.44, 1.476, 5.753], [-4.443, 7.359, 5.753], [-0.002, 7.354, 6.497], [-5.885, 13.237, 6.497], [1.621, 4.428, 7.716], [-4.262, 10.312, 7.716], [-4.273, 4.397, 7.688], [-10.156, 10.281, 7.688], [4.261, 4.395, 7.716], [-1.622, 10.278, 7.716], [-1.611, 4.428, 7.688], [-7.494, 10.312, 7.688], [-8.793, 14.712, 7.816], [-2.91, 8.828, 7.816], [2.905, 8.835, 7.774], [-2.978, 14.718, 7.774], [-2.906, 5.873, 7.773], [-8.789, 11.756, 7.773], [2.908, 5.879, 7.814], [-2.975, 11.763, 7.814], [-1.558, 7.348, 7.798], [-7.441, 13.232, 7.798], [4.197, 7.361, 7.781], [-1.686, 13.244, 7.781], [-4.199, 7.348, 7.779], [-10.082, 13.231, 7.779], [1.556, 7.36, 7.799], [-4.328, 13.243, 7.799], [-0.0, 10.296, 8.787], [-5.883, 16.179, 8.787], [-0.0, 4.412, 8.787], [-5.883, 10.296, 8.787], [-2.934, 8.628, 9.78], [-8.819, 14.489, 9.804], [2.936, 8.722, 9.739], [-2.955, 14.611, 9.766], [-2.937, 5.987, 9.738], [-8.812, 11.863, 9.767], [2.932, 6.082, 9.78], [-2.953, 11.986, 9.803], [-10.321, 13.215, 9.743], [-4.423, 7.331, 9.74], [1.447, 7.379, 9.763], [-4.429, 13.276, 9.779], [-1.45, 7.33, 9.762], [-7.341, 13.198, 9.78], [-1.462, 1.496, 9.739], [-7.331, 7.376, 9.743], [-0.022, 2.808, 9.911], [-5.909, 8.687, 9.922], [0.02, 8.694, 9.908], [-5.882, 14.566, 9.954], [0.024, 0.139, 9.923], [-5.865, 6.017, 9.907], [-0.023, 6.014, 9.911], [-5.888, 11.907, 9.954], [2.923, 5.882, 11.794], [-2.902, 11.754, 11.826], [-2.945, 4.414, 10.93], [-8.822, 10.295, 11.001], [-1.344, 7.457, 11.801], [-7.229, 13.335, 11.909], [-1.374, 1.388, 11.786], [-7.207, 7.216, 11.838], [1.321, 1.609, 11.846], [-4.51, 7.437, 11.781], [1.344, 7.257, 11.803], [-4.539, 13.136, 11.909], [-5.849, 17.676, 11.91], [0.086, 11.734, 11.876], [-0.071, 5.893, 11.87], [-5.878, 11.731, 11.908], [-0.094, 2.976, 11.88], [-5.914, 8.795, 11.907], [0.068, 8.821, 11.866], [-5.893, 14.748, 11.907], [1.35, 4.443, 12.07], [-4.378, 10.304, 12.084], [1.301, 10.257, 12.016], [-4.655, 16.192, 12.004], [-1.359, 10.265, 12.078], [-7.392, 16.166, 12.075], [-1.311, 4.457, 12.017], [-7.106, 10.28, 12.014], [-2.922, 8.828, 11.796], [2.895, 2.957, 11.825], [8.717, 12.698, 14.441], [4.828, 8.724, 14.386], [1.946, 9.313, 14.332], [6.839, 10.685, 14.269], [3.94, 11.204, 14.315], [1.035, 11.796, 14.389], [-1.735, 12.398, 14.373], [5.861, 13.197, 14.36], [3.016, 13.691, 14.435], [0.211, 14.298, 14.445], [-2.563, 14.89, 14.416], [-5.295, 15.465, 14.374], [4.907, 15.736, 14.282], [2.099, 16.235, 14.282], [-0.632, 16.83, 14.37], [-3.362, 17.406, 14.414], [5.646, 6.225, 14.448], [1.379, 18.818, 14.279], [-1.421, 19.368, 14.28], [7.59, 8.14, 14.363], [9.634, 10.181, 14.276], [9.957, 11.722, 16.651], [6.054, 7.808, 16.658], [3.223, 8.386, 16.634], [8.051, 9.76, 16.564], [5.246, 10.324, 16.589], [2.411, 10.883, 16.611], [-0.444, 11.424, 16.627], [7.15, 12.278, 16.612], [4.36, 12.823, 16.625], [1.53, 13.373, 16.666], [-1.285, 13.939, 16.667], [-4.07, 14.492, 16.632], [6.285, 14.815, 16.575], [3.481, 15.353, 16.592], [0.693, 15.904, 16.642], [-2.105, 16.468, 16.663], [-4.884, 17.038, 16.671], [2.632, 17.856, 16.577], [-0.133, 18.424, 16.569], [-2.901, 19.002, 16.617], [-0.954, 20.95, 16.588], [5.342, 4.881, 18.858], [7.303, 6.842, 18.858], [4.502, 7.402, 18.858], [9.264, 8.803, 18.858], [6.463, 9.363, 18.858], [3.661, 9.923, 18.858], [0.86, 10.484, 18.858], [8.424, 11.324, 18.858], [5.622, 11.884, 18.858], [2.821, 12.445, 18.858], [0.019, 13.005, 18.858], [-2.782, 13.565, 18.858], [7.583, 13.846, 18.858], [4.782, 14.406, 18.858], [1.98, 14.966, 18.858], [-0.821, 15.526, 18.858], [-3.623, 16.087, 18.858], [3.941, 16.927, 18.858], [1.14, 17.488, 18.858], [-1.662, 18.048, 18.858], [0.299, 20.009, 18.858], [8.797, 12.818, 21.105], [4.875, 8.896, 21.105], [2.074, 9.456, 21.105], [6.836, 10.857, 21.105], [4.035, 11.418, 21.105], [1.233, 11.978, 21.105], [-1.568, 12.538, 21.105], [5.996, 13.379, 21.105], [3.194, 13.939, 21.105], [0.393, 14.499, 21.105], [-2.409, 15.06, 21.105], [-5.21, 15.62, 21.105], [5.155, 15.9, 21.105], [2.354, 16.46, 21.105], [-0.448, 17.02, 21.105], [-3.249, 17.581, 21.105], [5.716, 6.375, 21.105], [1.513, 18.982, 21.105], [-1.288, 19.542, 21.105], [7.677, 8.336, 21.105], [9.638, 10.297, 21.105]]}, "structure_relaxed_by_DFT": {"cell_angstrom": [[5.883, 5.883, 0.0], [-11.766, 11.766, 0.0], [0.0, 0.0, 26.605]], "elements": ["Mg", "Mg", "O", "O", "O", "O", "O", "O", "O", "O", "Ga", "Ga", "Ga", "Ga", "Ga", "Ga", "Ga", "Ga", "O", "O", "O", "O", "O", "O", "O", "O", "Mg", "Mg", "Mg", "Mg", "O", "O", "O", "O", "O", "O", "O", "O", "Ga", "Ga", "Ga", "Ga", "Ga", "Ga", "Ga", "Ga", "O", "O", "O", "O", "O", "O", "O", "O", "Mg", "Mg", "Mg", "Mg", "O", "O", "O", "O", "O", "O", "O", "O", "Ga", "Ga", "Ga", "Ga", "Ga", "Ga", "Ga", "Ga", "O", "O", "O", "O", "O", "O", "O", "O", "Mg", "Mg", "Mg", "Mg", "O", "O", "O", "O", "O", "O", "O", "O", "Ga", "Ga", "Ga", "Ga", "Ga", "Ga", "Ga", "Ga", "O", "O", "O", "O", "O", "O", "O", "O", "Mg", "Mg", "Pd", "Pd", "Pd", "Pd", "Pd", "Pd", "Pd", "Pd", "Pd", "Pd", "Pd", "Pd", "Pd", "Pd", "Pd", "Pd", "Pd", "Pd", "Pd", "Pd", "Pd", "Pd", "Pd", "Pd", "Pd", "Pd", "Pd", "Pd", "Pd", "Pd", "Pd", "Pd", "Pd", "Pd", "Pd", "Pd", "Pd", "Pd", "Pd", "Pd", "Pd", "Pd", "Pd", "Pd", "Pd", "Pd", "Pd", "Pd", "Pd", "Pd", "Pd", "Pd", "Pd", "Pd", "Pd", "Pd", "Pd", "Pd", "Pd", "Pd", "Pd", "Pd", "Pd", "Pd", "Pd", "Pd", "Pd", "Pd", "Pd", "Pd", "Pd", "Pd", "Pd", "Pd", "Pd", "Pd", "Pd", "Pd", "Pd", "Pd", "Pd", "Pd", "Pd", "Pd"], "positions_angstrom": [[-1.439, 1.466, 5.757], [-7.322, 7.349, 5.757], [0.004, 5.614, 5.52], [-5.879, 11.498, 5.52], [-0.006, 11.727, 5.5], [-5.889, 17.61, 5.5], [0.004, 2.979, 5.5], [-5.88, 8.862, 5.5], [-0.006, 9.092, 5.522], [-5.889, 14.975, 5.522], [-7.309, 16.177, 5.784], [-1.426, 10.294, 5.784], [-1.409, 4.402, 5.764], [-7.292, 10.286, 5.764], [1.422, 4.412, 5.784], [-4.461, 10.296, 5.784], [1.407, 10.305, 5.764], [-4.476, 16.188, 5.764], [3.06, 5.731, 5.735], [-2.824, 11.614, 5.735], [-3.066, 5.73, 5.709], [-8.949, 11.613, 5.709], [2.822, 3.096, 5.731], [-3.061, 8.98, 5.731], [-2.819, 3.093, 5.712], [-8.702, 8.976, 5.712], [1.44, 1.476, 5.753], [-4.443, 7.359, 5.753], [-0.002, 7.354, 6.497], [-5.885, 13.237, 6.497], [1.621, 4.428, 7.716], [-4.262, 10.312, 7.716], [-4.273, 4.397, 7.688], [-10.156, 10.281, 7.688], [4.261, 4.395, 7.716], [-1.622, 10.278, 7.716], [-1.611, 4.428, 7.688], [-7.494, 10.312, 7.688], [-8.793, 14.712, 7.816], [-2.91, 8.828, 7.816], [2.905, 8.835, 7.774], [-2.978, 14.718, 7.774], [-2.906, 5.873, 7.773], [-8.789, 11.756, 7.773], [2.908, 5.879, 7.814], [-2.975, 11.763, 7.814], [-1.558, 7.348, 7.798], [-7.441, 13.232, 7.798], [4.197, 7.361, 7.781], [-1.686, 13.244, 7.781], [-4.199, 7.348, 7.779], [-10.082, 13.231, 7.779], [1.556, 7.36, 7.799], [-4.328, 13.243, 7.799], [0.0, 10.296, 8.787], [-5.883, 16.179, 8.787], [0.0, 4.412, 8.787], [-5.883, 10.296, 8.787], [-2.934, 8.627, 9.771], [-8.822, 14.494, 9.789], [2.932, 8.724, 9.731], [-2.954, 14.61, 9.751], [-2.937, 5.983, 9.73], [-8.815, 11.865, 9.751], [2.928, 6.08, 9.772], [-2.951, 11.978, 9.787], [-10.323, 13.214, 9.741], [-4.427, 7.329, 9.738], [1.445, 7.378, 9.765], [-4.431, 13.274, 9.78], [-1.451, 7.327, 9.765], [-7.339, 13.201, 9.78], [-1.462, 1.495, 9.738], [-7.332, 7.375, 9.742], [-0.021, 2.807, 9.887], [-5.906, 8.684, 9.895], [0.016, 8.693, 9.894], [-5.883, 14.568, 9.924], [0.016, 0.144, 9.892], [-5.866, 6.018, 9.887], [-0.022, 6.014, 9.9], [-5.89, 11.904, 9.924], [2.922, 5.884, 11.785], [-2.911, 11.756, 11.8], [-2.947, 4.413, 10.927], [-8.825, 10.296, 10.973], [-1.349, 7.453, 11.786], [-7.226, 13.332, 11.859], [-1.374, 1.387, 11.76], [-7.213, 7.223, 11.81], [1.32, 1.604, 11.817], [-4.514, 7.439, 11.759], [1.34, 7.261, 11.788], [-4.538, 13.139, 11.851], [-5.862, 17.664, 11.885], [0.078, 11.739, 11.866], [-0.067, 5.884, 11.867], [-5.886, 11.73, 11.882], [-0.088, 2.973, 11.861], [-5.914, 8.806, 11.886], [0.057, 8.826, 11.856], [-5.882, 14.751, 11.885], [1.361, 4.435, 12.039], [-4.397, 10.304, 12.044], [1.289, 10.261, 11.974], [-4.655, 16.202, 11.942], [-1.376, 10.272, 12.041], [-7.381, 16.167, 12.04], [-1.303, 4.447, 11.98], [-7.114, 10.28, 11.962], [-2.93, 8.823, 11.784], [2.902, 2.951, 11.799], [8.682, 12.674, 14.422], [4.785, 8.696, 14.352], [1.919, 9.283, 14.308], [6.775, 10.66, 14.264], [3.882, 11.19, 14.305], [1.014, 11.782, 14.356], [-1.76, 12.374, 14.35], [5.832, 13.175, 14.333], [2.999, 13.686, 14.407], [0.193, 14.29, 14.405], [-2.591, 14.86, 14.375], [-5.344, 15.428, 14.341], [4.911, 15.715, 14.259], [2.096, 16.218, 14.266], [-0.658, 16.811, 14.325], [-3.401, 17.371, 14.371], [5.614, 6.191, 14.409], [1.34, 18.791, 14.277], [-1.474, 19.346, 14.279], [7.539, 8.109, 14.339], [9.574, 10.156, 14.266], [9.957, 11.714, 16.616], [6.056, 7.795, 16.617], [3.23, 8.376, 16.602], [8.045, 9.75, 16.536], [5.238, 10.316, 16.553], [2.407, 10.877, 16.582], [-0.434, 11.422, 16.59], [7.143, 12.268, 16.584], [4.356, 12.817, 16.596], [1.535, 13.372, 16.625], [-1.278, 13.936, 16.627], [-4.061, 14.487, 16.6], [6.291, 14.804, 16.543], [3.489, 15.346, 16.556], [0.703, 15.902, 16.602], [-2.093, 16.46, 16.617], [-4.872, 17.021, 16.624], [2.643, 17.852, 16.553], [-0.132, 18.416, 16.547], [-2.906, 18.99, 16.587], [-0.959, 20.942, 16.565], [5.369, 4.896, 18.809], [7.33, 6.856, 18.809], [4.529, 7.417, 18.809], [9.291, 8.818, 18.809], [6.49, 9.378, 18.809], [3.688, 9.938, 18.809], [0.887, 10.498, 18.809], [8.451, 11.339, 18.809], [5.649, 11.899, 18.809], [2.848, 12.46, 18.809], [0.046, 13.02, 18.809], [-2.755, 13.58, 18.809], [7.61, 13.86, 18.809], [4.809, 14.421, 18.809], [2.007, 14.981, 18.809], [-0.794, 15.541, 18.809], [-3.596, 16.102, 18.809], [3.968, 16.942, 18.809], [1.167, 17.502, 18.809], [-1.635, 18.063, 18.809], [0.326, 20.024, 18.809], [8.824, 12.833, 21.056], [4.902, 8.911, 21.056], [2.101, 9.471, 21.056], [6.863, 10.872, 21.056], [4.062, 11.432, 21.056], [1.26, 11.993, 21.056], [-1.541, 12.553, 21.056], [6.023, 13.393, 21.056], [3.221, 13.954, 21.056], [0.42, 14.514, 21.056], [-2.382, 15.074, 21.056], [-5.183, 15.635, 21.056], [5.182, 15.915, 21.056], [2.381, 16.475, 21.056], [-0.421, 17.035, 21.056], [-3.222, 17.596, 21.056], [5.742, 6.39, 21.056], [1.54, 18.996, 21.056], [-1.261, 19.557, 21.056], [7.704, 8.351, 21.056], [9.665, 10.312, 21.056]]}, "run_times": ["search of a film's placings with PET-MAD (196 atoms): 95 s on 16 vCPUs (Intel Xeon).", "r²SCAN+rVV10 relaxation of a slab, 5 runs (84 to 196 atoms): 74 to 923 s each on 16 vCPUs (AMD EPYC, Intel Xeon).", "r²SCAN+rVV10 levels of a slab (196 atoms): 373 s on 16 vCPUs (Intel Xeon)."]}